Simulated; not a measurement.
{"formula": "Sc2ZrS3", "space_group": "P6_3/mmc", "property": "optical response and colour of a metal", "method": {"name": "r²SCAN", "program": "dft", "known_error": "In our tests on 21 metals, its reflectance near 633 nm missed the measured one by 4 percentage points in the median, but by 19 to 28 in copper, TiN and AuAl₂, and in an earlier test by 38 in VN."}, "notes": ["The spectrum is that of independent particles, without local fields or spin–orbit coupling. The free electrons' damping isn't calculated, but taken as 0.1 eV. The transitions between bands are smeared by 0.1 eV, and their lifetimes, which would smooth peaks and dips, are left out.", "A reflectance is a flat surface's at normal incidence, and the colour is that of its mirror reflection in daylight. They and ε are means over polarisations. The film is free-standing and has that mean ε, and the sunlight is AM1.5G. The sphere is far smaller than the wavelength, and a value for a range is a mean over photon energy.", "The lowest plasmon is taken as the first energy at which ε₁ rises through zero with an ε₂ under 2, or under 5 if that zero is sharp. The strongest peak of energy loss can lie far higher. Over 8 eV ε₁ often grazes zero, so the plasmon can be many eV wide, and another zero could have counted. Its energy hasn't been tested against measurement."], "values": {"unscreened_plasma_energy_of_free_electrons_eV": 2.68, "least_unscreened_plasma_energy_over_polarisations_eV": 1.92, "polarisation_of_plasmon_and_onset": "across c", "lowest_plasmon_eV": 19.89, "interband_onset_eV": null, "reflectance_percent": {"450 nm": 46, "550 nm": 61, "633 nm": 67, "650 nm": 67}, "permittivity_at_633_nm": {"ε1": -8.7, "ε2": 9.8}, "interband_ε2": {"0.5 eV": 84, "0.75 eV": 51, "1 eV": 50, "1.25 eV": 32, "1.5 eV": 20, "2 eV": 9.2, "3 eV": 3.3, "5 eV": 4.9}, "plasmonic_quality_−ε1/ε2_at_633_nm": 0.89, "colour_CIELAB": {"L*": 82, "a*": -1, "b*": 14, "C*": 14}, "sunlight_absorbed_by_an_opaque_piece_percent": 37, "daylight_through_a_10_nm_film_percent": 46, "width_of_hyperbolic_range_eV": 0.0, "absorption_of_a_small_sphere_in_water_um2_per_um3": {"400 to 700 nm": 42, "700 to 1350 nm": 5.1}, "mean_interband_ε2_from_800_to_2500_nm": 45}, "structure": {"cell": {"a": 3.6, "c": 18.961}, "sites": [["Sc", "4f", "1/3", "2/3", 0.0771], ["Zr", "2b", 0, 0, 0.25], ["S", "2a", 0, 0, 0], ["S", "4f", "1/3", "2/3", 0.6635]], "relaxed_in": "r²SCAN", "starting_structure": "a calculated one from the Alexandria database"}, "ground_state": {"method": "r²SCAN", "program": "dft", "energy_above_hull_meV_per_atom": 90, "magnetic_order": "none"}, "notes_on_the_results": {"notes": ["The free electrons' plasma energy is 2.68 eV (3.0 across c and 1.9 along c). The plasmon is given for light polarised across c, where the crystal conducts best. That polarisation's ε₁ first rises through zero at 3.37 eV, but with an ε₂ of 2.5 that is too damped to count as a plasmon. With such a loss a zero counts only if its width is under a fifth of its energy, and this one's width is 0.86 eV. The lowest zero that is sharp, or has little loss, is the plasmon at 19.89 eV.", "Up to 8 eV, the mean ε₂ of the transitions between bands has a local peak of 8.6 at 6.6 eV. For light polarised across c, the ε₂ of the transitions between bands is already over 1 at 0.3 eV, the lowest energy that is looked at, so no onset is given. A clear window, in which it stays under 1 just above the plasmon, is looked for only where the plasmon lies under 5 eV.", "At 633 nm, by axis, ε is −7.3 + 12i across c and −12 + 6.0i along c. Depending on the polarisation, it reflects 61% across c and 78% along c, a contrast of 18 points by the unrounded values.", "Between 0.5 and 5 eV, a small sphere of it in water absorbs with its most prominent peak at 2.96 eV, where its cross-section for each volume is 64 μm² per μm³ and ε is −2.3 + 4.1i for the polarisation that absorbs most. The sphere's plasmon needs ε₁ near −3.5 and a small ε₂.", "From 0.3 eV, the lowest energy that is looked at, to 1.07 eV, ε₁ is negative for one polarisation and positive for another, and that is the widest of several such stretches. But to count as hyperbolic it has to be larger in size than ε₂ in both, and no such range is 0.05 eV wide. Within that stretch it comes nearest at 0.94 eV, where ε is −21 + 49i across c and 25 + 58i along c."]}, "run_times": {"this_property": ["r²SCAN single point with independent-particle optics (12 atoms, 432 k-points, 147 bands, k·p interpolation between the k-points): 89 s on 4 vCPUs (AMD EPYC)."]}}